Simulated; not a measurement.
{"formula": "NbPtB", "space_group": "Cmcm", "property": "surface energy and work function", "of": {"face": "(0 1 0)", "termination": "Pt, with Nb at 1.46 Å beneath it as cut"}, "method": {"name": "r²SCAN on a slab", "program": "dft", "known_error": "In our r²SCAN tests, work functions were 0.2 eV too low on average and up to 0.7 (37 faces of 16 crystals), and five elements' mean surface energies within 21% of measurement; compounds' are untested."}, "notes": ["The surface stress is rough: in our test on one face of a metal, it went from 0.8 to 1.9 N/m with the mesh and the thickness.", "The cut breaks 36.8 Pt–Pt (2.79 Å) and 18.4 Nb–Pt (2.99 Å) bonds per nm², for the two new faces together.", "The slab is bare and stoichiometric. A learned potential (PET-OMat) chose its cut and starting positions, from which r²SCAN relaxed it. A reconstruction may have been missed, and no other thickness was tried.", "The values leave out spin–orbit coupling."], "structure": {"cell": {"a": 3.45, "b": 14.003, "c": 3.147}, "sites": [["Nb", "4c", 0, 0.091, 0.25], ["Pt", "4c", 0, 0.3044, 0.25], ["B", "4c", 0, 0.4688, 0.25]], "relaxed_in": "r²SCAN", "starting_structure": "a calculated one from the Alexandria database", "slab": {"atoms": 12, "thickness_A": 14.0, "surface_cell": {"a": 3.15, "b": 3.45, "gamma": 90.0}}}, "values": {"surface_energy_J_per_m2": 2.43, "work_function_eV": 5.21, "tensile_surface_stress_averaged_over_directions_N_per_m": 5.5, "outer_atoms_move_out_from_slab_middle_A": {"Pt": 0.0}}, "ground_state": {"method": "r²SCAN", "program": "dft", "energy_above_hull_meV_per_atom": 8, "magnetic_order": "none"}, "run_times": {"this_property": ["The learned potential PET-OMat, first guess at the structure, which DFT may not use (6 atoms): 9 s on 4 vCPUs (Intel Xeon).", "The learned potential PET-OMat, screening and relaxations of candidate slabs, 3 runs (at most 112 atoms): from 28 s (1 face) to 2.7 min (14 faces) on 16 vCPUs (AMD EPYC), summing to 3.9 min.", "r²SCAN relaxation in a fixed cell, 4 runs (cell with vacuum): from 8 s (12 atoms, 132 k-points, 5 steps) to 91 s (60 atoms, 36 k-points, 6 steps) on 16 vCPUs (AMD EPYC), summing to 2.5 min.", "r²SCAN single point (12 atoms, 288 k-points, cell with vacuum): 51 s on 4 vCPUs (Intel Xeon).", "r²SCAN single point, 7 runs: from 8 s (6 atoms, 2,736 k-points) to 1.7 min (60 atoms, 72 k-points, cell with vacuum) on 16 vCPUs, summing to 4.3 min.", "Together these used 2.9 vCPU-hours.", "These runs were for 4 cuts of its faces together."]}}